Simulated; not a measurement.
{"formula": "SrCu2SbAs", "space_group": "P4/nmm", "property": "plasma frequency and Fermi velocity", "method": {"name": "r²SCAN", "program": "The DFT code and BoltzTraP2 26.3.1", "known_error": "In our tests on 28 metals, its plasma frequencies missed the measured ones by 13% in the median and were mostly too high, most of all in the magnets Fe and FeSn, at 1.7 and 2.6 times the measured."}, "notes": ["BoltzTraP2 interpolated the bands from 105 irreducible k-points. The sums over the Fermi surface are at 300 K, without spin–orbit coupling. The plasma frequency is Drude's, unscreened. All electrons are taken to have one mean free path λ, which isn't calculated. Correlations that make electrons heavier are left out."], "values": {"plasma_frequency_eV": 4.4, "rms_fermi_velocity_1e5_m_per_s": 6.69, "resistivity_times_mean_free_path_1e-16_ohm_m2": 18.1, "lowest_plasma_frequency_eV": 2.18, "highest_plasma_frequency_eV": 5.17, "resistivity_times_mean_free_path_along_best_axis_1e-16_ohm_m2": 13.4, "resistivity_times_mean_free_path_along_worst_axis_1e-16_ohm_m2": 62.6}, "structure": {"origin_choice": 2, "cell": {"a": 4.46, "c": 10.329}, "sites": [["Sr", "2c", 0.25, 0.25, 0.2615], ["Cu", "2a", 0.75, 0.25, 0], ["Cu", "2c", 0.25, 0.25, 0.609], ["Sb", "2c", 0.25, 0.25, 0.863], ["As", "2b", 0.75, 0.25, 0.5]], "relaxed_in": "r²SCAN", "starting_structure": "a calculated one from the Open Quantum Materials Database"}, "ground_state": {"method": "r²SCAN", "program": "dft", "energy_above_hull_meV_per_atom": 12, "magnetic_order": "none"}, "notes_on_the_results": {"notes": ["The plasma frequency is 5.17 eV in the ab plane and 2.18 along c, with a root mean square of 4.40. On their own k-mesh, these sums have 0.34 states per eV and atom at the Fermi level.", "The resistivity times λ is 13.4 × 10⁻¹⁶ Ω m² in the ab plane and 62.6 along c, with a harmonic mean of 18.1."]}, "run_times": {"this_property": ["r²SCAN single point with band energies (10 atoms, 256 k-points, bands at 50 k-points): 20 s on 4 vCPUs (AMD EPYC).", "r²SCAN single point with band energies, 2 runs (10 atoms, 256 k-points): 11 s (bands at 105 k-points) and 27 s (bands at 320 k-points) on 16 vCPUs (AMD EPYC).", "BoltzTraP2, band interpolation and Boltzmann transport, 2 runs (10 atoms, 6 bands): 6 s (105 irreducible k-points) and 8 s (50 irreducible k-points) on 4 vCPUs (AMD EPYC).", "Together these used 12 vCPU-minutes."]}}